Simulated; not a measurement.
{"material": "RhTe on ZnO(000-1)", "family": "contacts to zinc oxide and gallium oxide", "design": {"semiconductor": "ZnO", "face": "(000-1)", "contact": "RhTe"}, "name": "RhTe on ZnO(000-1)", "semiconductor": "ZnO", "semiconductor_face": "(000-1)", "contact": "RhTe", "contact_structure": "relaxed from COD 4124647", "contact_space_group": "P6_3/mmc", "spin": "none, so any magnetic order is left out", "terminating_element": null, "segregated_element": null, "method": "Periodic cells of alternating semiconductor and contact, each with two interfaces and its own orientation of the contact, which takes the strain. The learned potential PET-MAD chose each cell's endings and arrangement. Our DFT code then relaxed all but the semiconductor's middle in r²SCAN (PAW, 480 eV). A barrier joins r²SCAN's Fermi level to the bulk's HSE06 band edges through the electrostatic potential in that middle, with spin–orbit coupling in the valence edge. It is the named face's, and the interface energy is the mean of that face's and the opposite one's. The interface energy is against the bulk semiconductor and the strained contact, whose strain energy is the learned potential's, at the chemical potentials given, which are in the middle of any range that is left free, and against the pure element for any added atoms. That with no reservoir has each cell at the potentials that favour it least, of those that the two crystals allow. A relaxation has settled once its forces are under 0.12 eV/Å and the next step promises under 0.03 eV, or once they are under 0.35 eV/Å and two steps have gained under 0.03 eV.", "check_against_measurements": {"summary": "This method failed its comparison with measurements on such contacts. Against published electron barriers of 28 contacts on ZnO and β-Ga₂O₃, it was 0.57 eV off (root mean square), and 0.28 eV too low on average. The difference between two contacts was 0.75 eV off, which is worse than the 0.25 eV of predicting none, as it makes barriers vary with the metal far more than measured ones do. Compounds and interface energies are unchecked. That comparison came before the search was made to favour stoichiometric faces, and a rerun of most of its cases was still worse than predicting none. The calculated gaps of ZnO and β-Ga₂O₃ are only 2.50 and 4.19 eV, against a measured 3.35 (as quoted in Allen's thesis, University of Canterbury, 2008) and 4.88 (as quoted by Mock et al., Physical Review B 96, 245205, 2017), so hole barriers are probably too low. So these values are this method's, and aren't known to be a real contact's.", "properties": {}}, "notes": ["with one cell, the barrier is that of the arrangement found, and another search could give a different one", "on this polar face the barrier is rough, as the potential's slope in the semiconductor's middle is followed in a straight line to the face", "every interface is clean and at 0 K; the search lets the outer 3 to 4 Å of each crystal mix, which for a reactive metal can take up most or all of the contact, as that may be only 11 Å thick", "the search is short and can miss the lowest arrangement, and the barriers have no image lowering or band bending", "the k-mesh is shifted to leave out the zone's centre, so states at a band's very edge aren't sampled; a negative barrier means that the Fermi level lies in the band, and its size is rough", "VASP supplied the band edges' small steps from the k-mesh to the true extrema, and the spin–orbit shift", "in choosing the cells, any more or less O than a stoichiometric face has was priced at whichever end of the semiconductor's range of chemical potentials favours it least", "the search could add or remove outer atoms, so the element that meets the contact needn't be the one that usually ends this face"], "electron_barrier_eV": 1.14, "hole_barrier_eV": 1.36, "hse06_band_gap_eV": 2.5, "interface_energy_J_per_m2": 0.94, "interface_energy_with_no_reservoir_J_per_m2": 1.11, "values_are": "means over the cells", "cells_without_a_result": 0, "barrier_standard_error_eV": 0.27, "barrier_standard_error_is": "from the 0.27 eV by which such a contact's cells usually scatter", "chemical_potentials_against_the_elements_eV": {"Zn": -1.64, "O": -1.64, "Rh": -0.34, "Te": -0.34}, "cells": [{"contact_face": "(0001)", "contact_strains_percent": [6.5, 6.5], "area_angstrom2": 63.6, "formula": "O63Rh20Te24Zn63", "electron_barrier_eV": 1.14, "hole_barrier_eV": 1.36, "interface_energy_J_per_m2": 0.94, "rough_electron_barrier_at_the_opposite_face_eV": -0.48, "k_mesh": [4, 4, 1], "largest_force_eV_per_angstrom": 0.078, "relaxation_settled": true, "thickest_mixed_layer_angstrom": 0.0, "contact_atoms": 44, "contact_atoms_over_3.6_angstrom_from_the_semiconductors": 33, "structure_from_the_learned_potential": {"lattice_angstrom": [[6.478, 5.61, 0.0], [-8.097, 2.805, 0.0], [2.083, -3.571, 39.294]], "species": ["Te", "Te", "Te", "Te", "Rh", "Rh", "Rh", "Rh", "Te", "Te", "Te", "Te", "Zn", "Zn", "Zn", "Zn", "Zn", "Zn", "O", "O", "O", "O", "Zn", "O", "O", "O", "Zn", "Zn", "Zn", "Zn", "Zn", "Zn", "Zn", "O", "O", "O", "O", "O", "O", "O", "Zn", "Zn", "Zn", "Zn", "Zn", "Zn", "Zn", "O", "O", "O", "O", "O", "O", "O", "Zn", "Zn", "Zn", "Zn", "Zn", "Zn", "Zn", "O", "O", "O", "O", "O", "O", "O", "Zn", "Zn", "Zn", "Zn", "Zn", "Zn", "Zn", "O", "O", "O", "O", "O", "O", "O", "Zn", "Zn", "Zn", "Zn", "Zn", "Zn", "Zn", "O", "O", "O", "O", "O", "O", "O", "Zn", "Zn", "Zn", "Zn", "Zn", "Zn", "Zn", "O", "O", "O", "O", "O", "O", "O", "Zn", "Zn", "Zn", "Zn", "Zn", "Zn", "Zn", "O", "O", "O", "O", "O", "O", "O", "Zn", "Zn", "Zn", "Zn", "Zn", "Zn", "Zn", "O", "O", "O", "O", "O", "O", "O", "Te", "Te", "Te", "Te", "Rh", "Rh", "Rh", "Rh", "Te", "Te", "Te", "Te", "Rh", "Rh", "Rh", "Rh", "Te", "Te", "Te", "Te", "Rh", "Rh", "Rh", "Rh", "Te", "Te", "Te", "Te", "Rh", "Rh", "Rh", "Rh"], "cartesian_positions_angstrom": [[-3.935, 2.365, -15.814], [-0.718, 5.398, -15.61], [0.303, 1.205, -15.664], [3.514, 3.912, -15.537], [-2.106, 0.777, -14.467], [1.176, 3.432, -14.298], [-6.134, 2.194, -14.312], [-2.866, 5.243, -13.945], [1.955, 5.8, -13.181], [-1.365, 3.056, -13.263], [-2.06, 7.619, -13.121], [-5.272, 4.413, -13.087], [3.183, 5.642, -10.75], [-1.594, 2.806, -10.692], [-1.685, 8.377, -10.604], [-3.18, 5.589, -11.059], [1.664, 2.784, -10.772], [-4.895, 2.9, -10.616], [-1.684, 0.939, -10.096], [3.306, 3.738, -10.242], [-3.223, 3.788, -10.159], [-6.57, 3.741, -10.051], [0.048, 5.624, -10.477], [1.616, 6.651, -10.028], [-1.631, 6.465, -10.092], [0.081, 3.733, -10.115], [-1.643, 0.938, -8.086], [3.264, 3.735, -8.211], [-3.228, 3.774, -8.145], [-6.493, 3.748, -8.051], [0.025, 3.728, -8.083], [-1.645, 6.53, -8.082], [1.633, 6.575, -8.021], [-0.001, 5.611, -7.524], [-4.842, 2.846, -7.507], [1.656, 2.824, -7.527], [-3.259, 5.616, -7.509], [-0.019, -0.006, -7.514], [3.234, 5.582, -7.524], [-1.618, 2.82, -7.538], [-4.852, 2.819, -5.503], [-3.247, 5.612, -5.517], [-1.621, 2.81, -5.525], [-0.003, 5.609, -5.511], [-0.006, 0.0, -5.507], [1.63, 2.814, -5.523], [3.239, 5.599, -5.519], [-6.482, 3.747, -4.927], [3.24, 3.742, -4.912], [-3.23, 3.747, -4.918], [-1.621, 6.545, -4.923], [-1.626, 0.941, -4.927], [0.003, 3.739, -4.928], [1.62, 6.549, -4.931], [-6.478, 3.74, -2.929], [3.239, 3.74, -2.929], [-3.239, 3.74, -2.929], [-1.619, 6.545, -2.929], [-1.619, 0.935, -2.929], [0.0, 3.74, -2.929], [1.619, 6.545, -2.929], [-4.858, 2.805, -2.296], [-3.239, 5.61, -2.296], [-1.619, 2.805, -2.296], [0.0, 5.61, -2.296], [0.0, 0.0, -2.296], [1.619, 2.805, -2.296], [3.239, 5.61, -2.296], [-4.858, 2.805, -0.316], [-3.239, 5.61, -0.316], [-1.619, 2.805, -0.316], [0.0, 5.61, -0.316], [0.0, 0.0, -0.316], [1.619, 2.805, -0.316], [3.239, 5.61, -0.316], [-6.478, 3.74, 0.316], [3.239, 3.74, 0.316], [-3.239, 3.74, 0.316], [-1.619, 6.545, 0.316], [-1.619, 0.935, 0.316], [0.0, 3.74, 0.316], [1.619, 6.545, 0.316], [-6.478, 3.74, 2.296], [3.239, 3.74, 2.296], [-3.239, 3.74, 2.296], [-1.619, 6.545, 2.296], [-1.619, 0.935, 2.296], [0.0, 3.74, 2.296], [1.619, 6.545, 2.296], [-4.858, 2.805, 2.929], [-3.239, 5.61, 2.929], [-1.619, 2.805, 2.929], [0.0, 5.61, 2.929], [0.0, 0.0, 2.929], [1.619, 2.805, 2.929], [3.239, 5.61, 2.929], [-4.859, 2.8, 4.896], [-3.239, 5.606, 4.916], [-1.627, 2.795, 4.914], [-0.002, 5.615, 4.914], [-0.004, -0.003, 4.916], [1.626, 2.798, 4.914], [3.238, 5.605, 4.916], [-6.468, 3.728, 5.534], [3.24, 3.738, 5.532], [-3.251, 3.732, 5.536], [-1.623, 6.543, 5.532], [-1.621, 0.93, 5.535], [-0.001, 3.737, 5.498], [1.621, 6.554, 5.536], [1.624, 6.564, 7.514], [-3.262, 3.724, 7.513], [-0.002, 3.733, 7.474], [-6.458, 3.717, 7.513], [-1.622, 0.919, 7.532], [3.246, 3.736, 7.529], [-1.629, 6.544, 7.528], [1.612, 2.782, 8.077], [0.022, 0.008, 8.121], [0.017, 5.609, 8.073], [-1.632, 2.812, 8.079], [-3.239, 5.577, 8.122], [3.214, 5.614, 8.122], [-4.858, 2.801, 8.284], [-0.101, 5.531, 10.043], [1.605, 2.914, 10.05], [-1.509, 2.743, 10.054], [-0.058, -0.006, 10.127], [-3.21, 5.646, 10.124], [3.262, 5.547, 10.128], [-4.861, 2.792, 10.248], [-1.597, 6.563, 10.591], [3.249, 3.69, 10.592], [-1.659, 0.934, 10.586], [-0.002, 3.733, 10.653], [-6.483, 3.797, 10.882], [-3.178, 3.694, 10.895], [1.563, 6.495, 10.867], [0.953, 6.114, 12.873], [-2.594, 3.392, 12.902], [1.56, 1.685, 12.894], [4.85, 4.64, 12.965], [-1.732, 5.582, 14.099], [-0.777, 1.278, 14.097], [-4.88, 2.775, 14.116], [2.463, 4.264, 14.055], [-0.095, 3.781, 15.336], [-7.371, 2.338, 15.434], [-4.216, 5.228, 15.463], [-3.281, 0.988, 15.401], [2.115, 4.464, 16.839], [-1.972, 5.868, 16.87], [-1.097, 1.757, 16.885], [-5.212, 3.135, 16.955], [4.653, 4.819, 18.107], [0.669, 6.215, 18.141], [1.335, 2.07, 18.125], [-2.632, 3.452, 18.136], [2.538, 4.102, 19.517], [-1.44, 5.487, 19.508], [-0.847, 1.232, 19.605], [-4.682, 2.566, 19.589], [-4.471, 4.917, 20.899], [-0.318, 3.573, 20.998], [-7.611, 2.162, 20.936], [-3.327, 0.755, 20.887], [2.016, 3.963, 22.19], [-2.23, 5.293, 22.09], [-1.131, 1.158, 22.434], [-5.452, 2.772, 22.22]]}, "structure_relaxed_in_r2scan": {"lattice_angstrom": [[6.478, 5.61, 0.0], [-8.097, 2.805, 0.0], [2.21, -3.74, 39.171]], "species": ["Te", "Te", "Te", "Te", "Rh", "Rh", "Rh", "Rh", "Te", "Te", "Te", "Te", "Zn", "Zn", "Zn", "Zn", "Zn", "Zn", "O", "O", "O", "O", "Zn", "O", "O", "O", "Zn", "Zn", "Zn", "Zn", "Zn", "Zn", "Zn", "O", "O", "O", "O", "O", "O", "O", "Zn", "Zn", "Zn", "Zn", "Zn", "Zn", "Zn", "O", "O", "O", "O", "O", "O", "O", "Zn", "Zn", "Zn", "Zn", "Zn", "Zn", "Zn", "O", "O", "O", "O", "O", "O", "O", "Zn", "Zn", "Zn", "Zn", "Zn", "Zn", "Zn", "O", "O", "O", "O", "O", "O", "O", "Zn", "Zn", "Zn", "Zn", "Zn", "Zn", "Zn", "O", "O", "O", "O", "O", "O", "O", "Zn", "Zn", "Zn", "Zn", "Zn", "Zn", "Zn", "O", "O", "O", "O", "O", "O", "O", "Zn", "Zn", "Zn", "Zn", "Zn", "Zn", "Zn", "O", "O", "O", "O", "O", "O", "O", "Zn", "Zn", "Zn", "Zn", "Zn", "Zn", "Zn", "O", "O", "O", "O", "O", "O", "O", "Te", "Te", "Te", "Te", "Rh", "Rh", "Rh", "Rh", "Te", "Te", "Te", "Te", "Rh", "Rh", "Rh", "Rh", "Te", "Te", "Te", "Te", "Rh", "Rh", "Rh", "Rh", "Te", "Te", "Te", "Te", "Rh", "Rh", "Rh", "Rh"], "cartesian_positions_angstrom": [[-4.008, 2.357, -15.846], [-0.932, 5.414, -15.665], [0.128, 1.207, -15.714], [3.394, 3.795, -15.474], [-2.221, 0.779, -14.466], [1.116, 3.292, -14.26], [-6.226, 2.22, -14.398], [-2.933, 5.214, -13.936], [1.712, 5.728, -13.169], [-1.43, 3.042, -13.273], [-2.131, 7.618, -13.155], [-5.294, 4.31, -13.022], [3.176, 5.645, -10.789], [-1.594, 2.799, -10.692], [-1.678, 8.366, -10.654], [-3.172, 5.581, -11.053], [1.664, 2.761, -10.793], [-4.89, 2.905, -10.626], [-1.684, 0.923, -10.101], [3.305, 3.742, -10.249], [-3.211, 3.79, -10.133], [-6.584, 3.726, -10.028], [0.1, 5.618, -10.656], [1.632, 6.662, -10.025], [-1.584, 6.443, -10.135], [0.09, 3.733, -10.135], [-1.638, 0.929, -8.108], [3.271, 3.736, -8.234], [-3.221, 3.772, -8.145], [-6.495, 3.742, -8.054], [0.037, 3.737, -8.128], [-1.622, 6.516, -8.144], [1.632, 6.572, -8.048], [0.005, 5.606, -7.511], [-4.837, 2.842, -7.49], [1.661, 2.825, -7.524], [-3.244, 5.624, -7.514], [-0.021, -0.026, -7.51], [3.236, 5.579, -7.516], [-1.602, 2.813, -7.536], [-4.847, 2.818, -5.504], [-3.24, 5.616, -5.534], [-1.612, 2.809, -5.538], [-0.0, 5.608, -5.52], [-0.005, -0.006, -5.519], [1.635, 2.816, -5.534], [3.242, 5.598, -5.528], [-6.481, 3.746, -4.92], [3.246, 3.739, -4.905], [-3.223, 3.747, -4.913], [-1.617, 6.542, -4.912], [-1.622, 0.94, -4.92], [0.008, 3.737, -4.918], [1.624, 6.547, -4.92], [-6.478, 3.74, -2.929], [3.239, 3.74, -2.929], [-3.239, 3.74, -2.929], [-1.619, 6.545, -2.929], [-1.619, 0.935, -2.929], [0.0, 3.74, -2.929], [1.619, 6.545, -2.929], [-4.858, 2.805, -2.296], [-3.239, 5.61, -2.296], [-1.619, 2.805, -2.296], [0.0, 5.61, -2.296], [0.0, 0.0, -2.296], [1.619, 2.805, -2.296], [3.239, 5.61, -2.296], [-4.858, 2.805, -0.316], [-3.239, 5.61, -0.316], [-1.619, 2.805, -0.316], [0.0, 5.61, -0.316], [0.0, 0.0, -0.316], [1.619, 2.805, -0.316], [3.239, 5.61, -0.316], [-6.478, 3.74, 0.316], [3.239, 3.74, 0.316], [-3.239, 3.74, 0.316], [-1.619, 6.545, 0.316], [-1.619, 0.935, 0.316], [0.0, 3.74, 0.316], [1.619, 6.545, 0.316], [-6.478, 3.74, 2.296], [3.239, 3.74, 2.296], [-3.239, 3.74, 2.296], [-1.619, 6.545, 2.296], [-1.619, 0.935, 2.296], [0.0, 3.74, 2.296], [1.619, 6.545, 2.296], [-4.858, 2.805, 2.929], [-3.239, 5.61, 2.929], [-1.619, 2.805, 2.929], [0.0, 5.61, 2.929], [0.0, 0.0, 2.929], [1.619, 2.805, 2.929], [3.239, 5.61, 2.929], [-4.854, 2.8, 4.895], [-3.234, 5.607, 4.919], [-1.625, 2.793, 4.916], [0.002, 5.616, 4.918], [0.001, -0.006, 4.92], [1.633, 2.796, 4.916], [3.244, 5.602, 4.919], [-6.463, 3.725, 5.529], [3.246, 3.736, 5.535], [-3.248, 3.731, 5.53], [-1.619, 6.542, 5.535], [-1.616, 0.927, 5.533], [0.004, 3.734, 5.484], [1.627, 6.554, 5.53], [1.638, 6.565, 7.509], [-3.259, 3.724, 7.509], [0.006, 3.726, 7.46], [-6.45, 3.708, 7.508], [-1.614, 0.916, 7.532], [3.255, 3.732, 7.534], [-1.622, 6.54, 7.536], [1.617, 2.774, 8.065], [0.03, 0.007, 8.118], [0.032, 5.6, 8.052], [-1.626, 2.813, 8.069], [-3.232, 5.571, 8.127], [3.223, 5.611, 8.123], [-4.85, 2.798, 8.287], [-0.081, 5.519, 10.019], [1.609, 2.903, 10.034], [-1.5, 2.746, 10.039], [-0.043, -0.011, 10.127], [-3.2, 5.647, 10.138], [3.281, 5.54, 10.129], [-4.852, 2.803, 10.25], [-1.572, 6.551, 10.542], [3.248, 3.681, 10.575], [-1.644, 0.937, 10.569], [0.01, 3.728, 10.65], [-6.476, 3.788, 10.896], [-3.165, 3.687, 10.915], [1.579, 6.505, 10.876], [1.023, 6.151, 12.856], [-2.589, 3.425, 12.908], [1.607, 1.686, 12.893], [4.894, 4.726, 12.973], [-1.691, 5.658, 14.081], [-0.741, 1.314, 14.13], [-4.875, 2.779, 14.079], [2.508, 4.232, 13.998], [0.032, 3.865, 15.18], [-7.304, 2.359, 15.421], [-4.075, 5.401, 15.427], [-3.236, 1.181, 15.53], [2.255, 4.565, 16.708], [-1.915, 5.998, 16.846], [-0.999, 2.092, 16.795], [-4.983, 3.398, 16.818], [4.604, 4.732, 18.241], [0.606, 6.044, 18.221], [1.381, 2.213, 17.959], [-2.668, 3.494, 18.183], [2.298, 4.24, 19.468], [-1.719, 5.636, 19.552], [-1.118, 1.427, 19.472], [-5.077, 2.682, 19.42], [-4.67, 4.926, 20.808], [-0.555, 3.593, 20.887], [-7.52, 2.374, 20.624], [-3.465, 0.886, 20.77], [1.732, 3.796, 22.083], [-2.485, 4.914, 22.103], [-1.09, 0.969, 22.331], [-5.415, 2.662, 22.193]]}}], "notes_on_the_results": {"notes": ["the search could add or remove atoms at the chemical potentials given, as if from a reservoir, and the interface energy includes what that gained; had the two crystals been their only source, with pure elements left over, the same cells would give 1.11 J/m², or less if those elements reacted in turn"]}, "run_times": ["structure search with the learned potential PET-MAD (170 atoms): 843 s on 16 vCPUs (AMD EPYC).", "r²SCAN relaxation in our DFT code (170 atoms): 410 s on 16 vCPUs (Intel Xeon).", "r²SCAN single point in our DFT code (170 atoms): 2,308 s on 16 vCPUs (AMD EPYC)."]}